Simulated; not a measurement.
{"formula": "PbZrO3", "space_group": "R-3c", "property": "lattice thermal conductivity", "of": {"temperature_K": 300}, "method": {"name": "harmonic phonons by finite displacements in r²SCAN", "program": "Our DFT code for the forces and phonopy 4.13 for the interpolation, with our own scripts for the force constants and sums", "known_error": "In our tests of r²SCAN, 11 of 136 crystals with a measured structure had an imaginary mode, and in 7 crystals whose lowest mode was at 20i to 73i cm⁻¹, VASP's lay within 9 cm⁻¹ of it."}, "notes": ["The vibrations are calculated without spin–orbit coupling, which can shift them with such heavy atoms.", "The remaining notes are on the crystal's structure and ground state.", "The gap in r²SCAN is typically 20 to 30% too narrow, by our tests.", "With spin–orbit coupling a gap in r²SCAN is usually too narrow, so it needn't be nearer the real one than the gap without."], "caution": "Some of these results are doubtful; see the notes after them.", "values": {"conductivity_W_per_m_K": null}, "structure": {"cell": {"a": 5.864, "c": 14.259}, "sites": [["Pb", "6a", 0, 0, 0.25], ["Zr", "6b", 0, 0, 0], ["O", "18e", 0.4346, 0, 0.25]], "relaxed_in": "r²SCAN", "starting_structure": "a calculated one from the Open Quantum Materials Database"}, "ground_state": {"method": "r²SCAN", "program": "our DFT code", "energy_above_hull_meV_per_atom": 50, "magnetic_order": "none"}, "notes_on_the_results": {"notes": ["No conductivity was calculated, since the Boltzmann equation needs every phonon to be real.", "There are imaginary modes at 3 of the 4 wavevectors that were calculated. The lowest calculated mode is 80i cm⁻¹ at Γ. It has 61% of its kinetic energy on O and 31% on Pb, and moves the atoms mostly along c. O moves furthest. So the crystal would distort at 0 K, unless zero-point motion prevents it. Heat can make such a structure stable, which harmonic phonons can't show.", "The remaining notes are on the crystal's structure and ground state.", "Another structure of this formula, a measured one (COD 2003071) in space group Pbam, lies 16 meV per atom below the crystal."]}, "run_times": {"this_property": ["Our DFT code, r²SCAN single point, 9 runs (10 atoms, 128 k-points): 9 to 24 s each on 4 vCPUs (AMD EPYC), summing to 3.1 min.", "Our DFT code, r²SCAN single point, 21 runs (20 atoms, 64 k-points): 10 to 18 s each on 16 vCPUs (AMD EPYC), summing to 4.6 min.", "Our DFT code, r²SCAN DFPT permittivity and Born charges with their ground state (10 atoms, 4×4×4 k-mesh, further k-points of its own for the field's response): 19 s on 4 vCPUs (AMD EPYC).", "phonopy, phonon spectrum and thermal properties from given force constants (10 atoms): 2 s on 4 vCPUs (AMD EPYC).", "phonopy, phonon density of states from given force constants (10 atoms): 1 s on 4 vCPUs (AMD EPYC).", "Together these used 87 vCPU-minutes."]}}